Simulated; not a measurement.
{"formula": "Fr3Mn2Br8", "space_group": "R-3m", "property": "band gap", "method": {"name": "HSE06, without phonons or spin–orbit coupling", "program": "dft", "known_error": "In our tests HSE06 and r²SCAN disagreed on which magnets are half-metals, as on Co₂MnSi and Co₂FeSi, and we have no test of one spin's gap against measurement."}, "notes": ["HSE06 exaggerates a metal's splitting of the spins, and can make a half-metal of one that really has no such gap, or no moments.", "The calculation keeps the crystal's symmetry, so it could miss a gap that needs orbitals or charges to order, or atoms to pair.", "The remaining notes are on the crystal's structure and ground state.", "Nearly all the compounds of Fr from which the hull is built are copies of like elements' compounds, so a missing competing phase is likelier than usual.", "r²SCAN+U+rVV10 can choose the wrong magnetic order, or give one to a crystal that really has none."], "caution": "The crystal's structure or ground state is in some doubt; see the notes after the results.", "structure": {"cell": {"a": 7.51, "c": 30.546}, "sites": [["Fr", "3a", 0, 0, 0], ["Fr", "6c", 0, 0, 0.207], ["Mn", "6c", 0, 0, 0.4049], ["Br", "6c", 0, 0, 0.3246], ["Br", "18h", 0.1601, 0.8399, 0.1036]], "relaxed_in": "r²SCAN+U+rVV10 (U = 1.7 eV on Mn)", "starting_structure": "a guess, made by putting other elements into another crystal's structure, with its cell estimated from like compounds, by learned potentials and a fit to DFT's volumes"}, "values": {"band_gap_eV": 0.0, "gap_of_one_spin_eV": 5.56, "sizes_of_the_largest_moments_within_atomic_spheres_μB": {"Mn": 4.25}}, "ground_state": {"method": "r²SCAN+U+rVV10", "program": "dft", "energy_above_hull_meV_per_atom": 82, "band_gap_eV": 0.0, "band_gap_with_spin_orbit_eV": 0.0, "magnetic_order": "ferromagnetic", "kind_of_order_is_decided_in_this_method": false}, "notes_on_the_results": {"notes": ["It is a half-metal in HSE06: the minority spin has a gap of 5.56 eV, with the Fermi level about 0.9 eV above the gap's lower edge.", "In r²SCAN+U+rVV10 it is a half-metal too.", "The remaining notes are on the crystal's structure and ground state.", "The magnetic order is undecided, since the lowest states are too close to rank with confidence.", "The Mn ions lie on a symmetry axis and, by a rough count from the net moment, may have their d level partly filled. Uniform strains that split it led to no clearly lower state, but no run started from a Jahn–Teller distortion that alternates from ion to ion. So r²SCAN+U+rVV10 could have missed a gap that needs such a distortion, or an order of the orbitals or charges.", "The crystal comes out as a metal with its U, which suits insulators: a U favours moments, and an order of charges or orbitals that would open a gap can be missed."]}, "run_times": {"this_property": ["HSE06 single point with band energies, 2 runs (13 atoms, 16 k-points, bands at 5 k-points, spin-polarised): 50 to 51 s each on 32 vCPUs (Intel Xeon).", "PBEsol+U single point, 2 runs (13 atoms, 2×2×2 k-mesh, spin-polarised): 25 s each on 4 vCPUs (Intel Xeon).", "PBEsol+U search for the lowest filling of the orbitals (13 atoms, 2×2×2 k-mesh, spin-polarised, light settings): 12 s on 4 vCPUs (AMD EPYC).", "Together these used 58 vCPU-minutes."]}}